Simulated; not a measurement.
{"formula": "Na2Ta4O11", "space_group": "R-3c", "property": "an insulator's quasiparticle gap, as photoemission measures it", "method": {"name": "G₀W₀, starting from the crystal as relaxed in r²SCAN", "program": "dft", "settings": {"start": "PBE"}, "as_run": ["G₀W₀ from PBE, by the DFT code, on the structure that r²SCAN relaxed in the DFT code, with the screening's full dependence on frequency and without spin–orbit coupling or phonons."], "by_quantity": ["band gap, least direct gap: G₀W₀ from PBE"], "in_general": "One step of many-body perturbation theory corrects a starting functional's band edges for screened exchange and correlation. Excitons, phonons and spin–orbit coupling, which usually lower absorption edges, are left out. Started from r²SCAN it averaged 0.1 eV above 24 simple solids' measured gaps, and started from HSE06 0.3, scattering by 0.2. From r²SCAN, shallow filled d levels left gaps too narrow, by 1.4 eV in CuCl and 0.5 in ZnO, probably partly because our basis is incomplete. The DFT code calculates the quasiparticle levels. Our own scripts extrapolate them in plane waves and k-points, interpolate the corrections onto the crystal's denser bands, and for heavy atoms may estimate spin–orbit coupling from its effect in r²SCAN.", "caveats": ["One step of GW depends on its start. From PBE it usually leaves gaps too narrow, most with shallow filled d levels, or where it more than doubles PBE's gap."]}, "notes": ["G₀W₀ from PBE, by the DFT code, on the structure that r²SCAN relaxed in the DFT code, with the screening's full dependence on frequency and without spin–orbit coupling or phonons."], "structure": {"cell": {"a": 6.212, "c": 36.685}, "sites": [["Na", "12c", 0, 0, 0.1655], ["Ta", "6b", 0, 0, 0], ["Ta", "18e", 0.3633, 0, 0.25], ["O", "12c", 0, 0, 0.0939], ["O", "18e", 0.752, 0, 0.25], ["O", "36f", 0.0319, 0.2775, 0.5307]], "relaxed_in": "r²SCAN", "starting_structure": "a measured one from the Crystallography Open Database"}, "values": {"band_gap_by_G₀W₀_from_PBE_in_eV": 5.19, "least_direct_gap_by_G₀W₀_from_PBE_in_eV": 5.29, "excess_of_the_least_direct_gap_over_the_band_gap_by_G₀W₀_from_PBE_in_eV": 0.1}, "notes_on_the_results": {"notes": ["Band gap by G₀W₀: 5.19 eV, indirect, from Γ to the zone-boundary point k = (0, 0.5, 1). The least direct gap is 5.29 eV, at the zone-boundary point k = (0, 0.5, 1). Here k is in the reciprocal axes of the conventional cell.", "In PBE, G₀W₀'s two edge states lie 3.59 eV apart. With bare exact exchange in place of PBE's exchange and correlation they would lie 13.8 eV apart, so screening takes back 8.6 eV. The quasiparticles' weights Z are 0.75 at the top and 0.79 at the bottom.", "Convergence: 16 k-points, with the screening and the empty bands cut off at 100 eV, give an unconverged 4.81 eV. Extrapolating the mesh, from 4 and 16 points, changes that by 0.00 eV. Extrapolating the basis, by runs with harder PAW files and cutoffs of up to 260 eV on a coarser mesh, and by a remainder that is fitted to higher cutoffs in small cells, changes it by +0.38 eV. The numerical error is about ±0.08 eV, mostly from the basis.", "Spin–orbit coupling narrows r²SCAN's gap by 0.13 eV."], "on_the_method": {"caveats": ["The numerical error is about ±0.08 eV, mostly from the basis."], "uncertainty_of_the_calculation": {"band gap": "0.08 eV"}}}, "run_times": {"this_calculation": ["G₀W₀@PBE quasiparticle energies with their ground state (34 atoms, 4 k-points, 1,064 bands, 100 eV screening cutoff): 5.2 min on 4 vCPUs (Intel Xeon).", "G₀W₀@PBE quasiparticle energies with their ground state, 3 runs (34 atoms): from 3.9 min (4 k-points, 1,190 bands, 105 eV screening cutoff) to 9.2 min (16 k-points, 1,064 bands, 100 eV screening cutoff) on 16 vCPUs (AMD EPYC), summing to 21 min.", "G₀W₀@PBE quasiparticle energies with their ground state (34 atoms, 4 k-points, 4,083 bands, 260 eV screening cutoff): 22 min on 60 vCPUs (AMD EPYC).", "r²SCAN single point with band energies (34 atoms, 32 k-points, bands at 2 k-points): 18 s on 4 vCPUs (Intel Xeon).", "r²SCAN+SOC single point with band energies (34 atoms, 32 k-points, with a search for the band edges over many further k-points): 27 s on 16 vCPUs (Intel Xeon).", "Together these used 28 vCPU-hours."]}}